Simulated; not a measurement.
{"formula": "La3CrIn3Ge2", "space_group": "P-62m", "property": "Bader charges", "method": {"name": "r²SCAN, with Bader's analysis of the density", "program": "our DFT code", "known_error": "In our tests on over 100 crystals, our DFT code's and VASP's mean charges of an element differed by 0.01 e in the median, and by about 0.3 e at most, in perchlorates, where our DFT code's match a calculation with all the electrons."}, "notes": ["A Bader charge is not an oxidation state: in a salt it's usually smaller, and in an alloy it also counts how the atoms share the space.", "Our own script averages the atoms' charges, and gives any maximum of the density on a bond between two like atoms of a non-metal or metalloid to those atoms.", "Electrons between the atoms, as in an electride, count as an atom's unless the density has a maximum there.", "The remaining notes are on the crystal's structure and ground state.", "r²SCAN puts the magnetic metals Cr, Fe and Co too low in energy beside many of their compounds, so one that has been made can seem unstable, most of all where that element is among its competing phases.", "r²SCAN can give a metal moments that are too large, or that the real one lacks, and can choose the wrong order."], "structure": {"cell": {"a": 7.613, "c": 4.532}, "sites": [["La", "3f", 0.4086, 0, 0], ["Cr", "1a", 0, 0, 0], ["In", "3g", 0.7575, 0, 0.5], ["Ge", "2d", "1/3", "2/3", 0.5]], "relaxed_in": "r²SCAN", "starting_structure": "a calculated one from the Alexandria database"}, "values": {"mean_charges_e": {"La": 1.36, "Cr": 0.02, "In": -0.45, "Ge": -1.37}, "mean_basin_volumes_Å3": {"La": 24.0, "Cr": 18.0, "In": 26.7, "Ge": 28.6}}, "ground_state": {"method": "r²SCAN", "program": "our DFT code", "energy_above_hull_meV_per_atom": 23, "magnetic_order": "antiferromagnetic"}, "run_times": {"this_property": ["Our DFT code, r²SCAN single point with Bader charges (18 atoms, 294 k-points, spin-polarised): 57 s on 16 vCPUs (AMD EPYC)."]}}